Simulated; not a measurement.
{"formula": "ZrPd9In2", "space_group": "P4/mmm", "property": "plasma frequency and Fermi velocity", "method": {"name": "r²SCAN", "program": "The DFT code and BoltzTraP2 26.3.1", "known_error": "In our tests on 28 metals, its plasma frequencies missed the measured ones by 13% in the median and were mostly too high, most of all in the magnets Fe and FeSn, at 1.7 and 2.6 times the measured."}, "notes": ["BoltzTraP2 interpolated the bands from 693 irreducible k-points. The sums over the Fermi surface are at 300 K, without spin–orbit coupling. The plasma frequency is Drude's, unscreened. All electrons are taken to have one mean free path λ, which isn't calculated. Correlations that make electrons heavier are left out."], "structure": {"cell": {"a": 4.003, "c": 11.985}, "sites": [["Zr", "1a", 0, 0, 0], ["Pd", "1c", 0.5, 0.5, 0], ["Pd", "2e", 0, 0.5, 0.5], ["Pd", "2h", 0.5, 0.5, 0.331], ["Pd", "4i", 0, 0.5, 0.164], ["In", "2g", 0, 0, 0.336]], "relaxed_in": "r²SCAN", "starting_structure": "a calculated one from the Alexandria database"}, "values": {"plasma_frequency_eV": 3.61, "rms_fermi_velocity_1e5_m_per_s": 4.15, "resistivity_times_mean_free_path_1e-16_ohm_m2": 18.7, "lowest_plasma_frequency_eV": 2.41, "highest_plasma_frequency_eV": 4.07, "resistivity_times_mean_free_path_along_best_axis_1e-16_ohm_m2": 15.7, "resistivity_times_mean_free_path_along_worst_axis_1e-16_ohm_m2": 30.2}, "ground_state": {"method": "r²SCAN", "program": "dft", "energy_above_hull_meV_per_atom": 11, "magnetic_order": "none"}, "notes_on_the_results": {"notes": ["The plasma frequency is 4.07 eV in the ab plane and 2.41 along c, with a root mean square of 3.61. On their own k-mesh, these sums have 0.46 states per eV and atom at the Fermi level.", "The resistivity times λ is 15.7 × 10⁻¹⁶ Ω m² in the ab plane and 30.2 along c, with a harmonic mean of 18.7."]}, "run_times": {"this_property": ["r²SCAN single point with band energies (12 atoms, 256 k-points, bands at 50 k-points): 39 s on 4 vCPUs (Intel Xeon).", "r²SCAN single point with band energies, 6 runs (12 atoms, 256 k-points): from 19 s (bands at 115 k-points) to 64 s (bands at 320 k-points) on 16 vCPUs (Intel Xeon), summing to 3.7 min.", "BoltzTraP2, band interpolation and Boltzmann transport, 4 runs (12 atoms): from 7 s (8 bands, 50 irreducible k-points) to 11 s (10 bands, 693 irreducible k-points) on 4 vCPUs (AMD EPYC), summing to 33 s.", "Together these used 64 vCPU-minutes."]}}